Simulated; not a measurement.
{"formula": "Sm3RuO7", "space_group": "Amm2", "property": "band gap", "method": {"name": "HSE06, without phonons or spin–orbit coupling", "program": "our DFT code", "known_error": "In our one test on a magnet of a 4d or 5d metal HSE06's gap was about 2 eV wider than the measured one, and in 44 magnetic insulators of 3d metals it missed by 0.7 eV on average."}, "notes": ["Whether the gap is direct is judged in the zone of the magnetic cell, which is twice as large as the crystal's primitive cell and folds its bands.", "Real 4f levels can lie within the gap, and absorb light below it.", "Excitations within a partly filled d shell can absorb light far below this gap.", "The remaining notes are on the crystal's structure and ground state.", "Sm is calculated as trivalent, with its 4f electrons held in the core, so their moment and levels are left out. Its PAW file is pslibrary's, regenerated with an added f projector that was set by agreement with VASP.", "Sm's empty 4f level may really lie below the conduction band, and narrow the gap.", "r²SCAN can choose the wrong magnetic order, or give one to a crystal that really has none."], "caution": "The crystal's structure or ground state is in some doubt; see the notes after the results.", "values": {"band_gap_eV": 2.53, "gap_type": "indirect", "least_direct_gap_eV": 2.6}, "structure": {"cell": {"a": 7.431, "b": 10.722, "c": 7.449}, "sites": [["Sm", "4c", 0.2475, 0, 0], ["Sm", "4d", 0, 0.2196, 0.3357], ["Sm", "4e", 0.5, 0.2268, 0.7306], ["Ru", "4c", 0.2515, 0, 0.537], ["O", "2a", 0, 0, 0.4583], ["O", "2b", 0.5, 0, 0.6264], ["O", "4d", 0, 0.1336, 0.0583], ["O", "4e", 0.5, 0.1312, 0.0069], ["O", "8f", 0.2117, 0.126, 0.7279], ["O", "8f", 0.2927, 0.1287, 0.3638]], "relaxed_in": "r²SCAN", "starting_structure": "a measured one from the Crystallography Open Database"}, "ground_state": {"method": "r²SCAN", "program": "our DFT code", "energy_above_hull_meV_per_atom": 0, "band_gap_eV": 1.26, "magnetic_order_without_4f_moments": "antiferromagnetic"}, "notes_on_the_results": {"notes": ["The remaining notes are on the crystal's structure and ground state.", "The crystal's relaxation began in space group Cmcm with 22 atoms in the primitive cell, and didn't keep that symmetry.", "The pattern of the opposed spins is in doubt, since the order that was lowest in rougher runs seems to lack a change of structure by which the ground state gained. In rougher runs, whose k-points may differ, another magnetic order has nearly the lowest one's energy, and a gap in r²SCAN that is about 0.3 eV narrower.", "The ground state leaves out spin–orbit coupling, which is strong on Ru, and can change or remove the moments, and with them the order and any gap."]}, "run_times": {"this_property": ["Our DFT code, HSE06 single point with band energies (44 atoms, 18 k-points, bands at 6 k-points, spin-polarised): 21 min on 32 vCPUs (AMD EPYC)."]}}